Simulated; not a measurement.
{"stack_from_the_bottom_up": "C54 TiSi2(001) | about 12 F atoms per nm² | C54 TiSi2(001)", "subject": "The electrical resistance and the adhesion of a join that holds foreign atoms, such as an etch, a precursor or the air leaves, as at the floor of a via in a chip's wiring.", "series": ["Conductors on both sides of about 12 F atoms per nm² (what changes is the conductor)", "F between two crystals of C54 TiSi2(001) (what changes is its amount)", "About 12 foreign atoms per nm² between two crystals of C54 TiSi2(001) (what changes is their element)"], "method": {"structure": "Plane-wave PAW r²SCAN in our DFT code, at 0 K, with a smooth cutoff centred on 570 eV and no spin–orbit coupling. The slab has 103 atoms and 59 Å², with vacuum beyond it and a dipole correction. Its crystals share one plane lattice, at which each bulk was relaxed along the normal. Each lead's outer planes keep that bulk's spacing, and the upper ones move as one block. The rest was relaxed with 12 k-points in the plane and 0.2 eV of Gaussian smearing, without spin.", "search": "The learned potentials PET-MAD-XS and PET-MAD proposed forms, in 2,610 relaxations and short anneals. Those varied each crystal's translation and twin, the foreign atoms' places, those of a compound's unlike atoms, and the number of each lead's atoms at its face (by whole formula units), which come from or go to its bulk. The first, independent searches ended 0.10, 0.15, 0.17 and 0.17 J/m² over PET-MAD's lowest, and others went on from their forms, so a lower one may well exist. r²SCAN relaxed 13 forms, and the lowest that kept both leads' crystals whole is given, whose start PET-MAD had put 0.05 J/m² over its own. The faces, their orientation and the repeat were chosen, and the foreign atoms were kept at the join and from forming a gas's molecules, so their loss wasn't tried.", "resistance": "Landauer transmission at zero bias between two semi-infinite perfect crystals, from plane-wave PAW DFT in our DFT code, in r²SCAN, PBEsol and LAK (the meta-GGA of Lebeda, Aschebrock and Kümmel), all on one structure. The junction's potential comes from a slab of 202 atoms, with about 15 Å or more of each crystal, k-points that span 38 Å or more, a Gaussian smearing of 0.1 eV and no search for lower electronic states. Each crystal's potential comes from a bulk run of its own. The plane waves fade out smoothly around 570 eV in r²SCAN, 510 eV in PBEsol and 570 eV in LAK. The conductance per area, G, is averaged over the electrons' energies at 300 K, with the atoms at rest, and is summed over 100 inequivalent k-points in r²SCAN, on a fixed mesh of 14×14. With G₁ and G₂ the perfect crystals' ballistic conductances, the specific resistance is 1/G − (1/G₁ + 1/G₂)/2, a formula that takes the arriving electrons' directions to be randomised. 1 fΩ m² is 10⁻¹⁵ Ω m².", "adhesion": "The work of separation is the least that was found for a cut at the join, with the foreign atoms free to take any place on either face, so a fast crack may need more. The leads' atoms only relax after each such move, though that can rebuild a face. None comes from or goes to the bulk on parting, so the faces keep any vacancies of the join. The potentials relaxed 693 partings, and r²SCAN their best 6. Those came from two independent searches, whose works differed by 0.12 J/m² (22.2%). They tried other places for the foreign atoms only in cuts that ran among them or within about a plane of the nearest, though then from any depth, and only relaxed the other cuts. Each half keeps the stack's plane lattice, and was shaken and relaxed by r²SCAN, with no other search for reconstructions. The energies are single points with 28 k-points and 0.15 eV of smearing, extrapolated to none, each with a search for lower electronic states, which tries other magnetic orders in r²SCAN only. PBEsol and RPBE use r²SCAN's structures, scaled evenly to their own mean volume of the two leads."}, "checks_and_errors": {"resistance": "This method missed its lab check. On sharp joins of 27 pairs of elemental metals, the main method differed from the resistances measured in cold, mostly sputtered multilayers by a factor of 1.8 on average, with 16 too high, and several off by over threefold. A magnet counted by a quarter of the sum of its two spins' resistances. Without the 4 pairs that mix most in those samples the mean factor was 1.6. Where two pairs' measurements differ by over 75%, it ordered them rightly 83% of the time. Through a layer of h-BN it was many orders of magnitude under the one measurement, whose transferred sheet may not have been in clean contact. We found no usable measurement for a conducting liner, a residue or a compound's join. As a second code, SIESTA with TBtrans repeated 88 of our smaller junctions in PBEsol, on the same structures and by the same formula. Of those, 53 had a liner or residue, and 81 were drawn at random. It gave no result on 2 more. It hadn't finished 2 more. Our DFT code's whole resistance differed from SIESTA's by a median 1.9%, and by at most 17%.", "adhesion": "Works of adhesion missed our lab check, on 12 similar pairs, nearly all with Cu. Clean cells at 0 K differed from the measurements, most of which were made hot, by 99% of their size on average (10 too high).", "our_tests_of_these_stacks": "In 12 stacks, longer leads with refined k-points moved the resistance by under 4%, but by 9% through graphene. In eight, denser k-points moved the work by under 1%. The structure is far less sure. Nearly tied forms have differed twofold in resistance. In ten such joins a repeat of 1.6 to 2 times the area, with nearly the same amount, changed the resistance by a median 11% and by up to 33%. It changed the work by a median 11% and by up to 43%, except that the weakest join's doubled. Those changes include any misses of the searches. In 12 drawn at random, a search of twice the effort from another seed ended over 0.01 J/m² lower twice and higher twice, by up to 0.09 J/m² (about 4% of a typical work). ", "limits": "A join with foreign atoms is in the lowest form that was found with the conductors' faces free to rearrange, and not as a process would leave it. Leads of one conductor are aligned or twinned, so their clean join has no ordinary grain boundary and little or no resistance, whereas two conductors' has its own. The repeat is too small for wide islands. Semilocal functionals can make an oxide or a halide conduct too well."}, "layers_in_r²SCAN": {"lower TiSi2": {"crystal": "C54", "axes_of_its_indices_A": [4.8, 8.2, 8.5], "surface_cells": 3, "principal_strains_in_the_plane_percent": [0.0, 0.0], "strain_along_the_normal_percent": 0.0}, "F": {"atoms": {"F": 7}, "atoms_per_nm2": 11.9, "range_of_their_heights_A": 1.94}, "upper TiSi2": {"crystal": "C54", "axes_of_its_indices_A": [4.8, 8.2, 8.5], "surface_cells": 3, "principal_strains_in_the_plane_percent": [0.0, 0.0], "strain_along_the_normal_percent": 0.0, "least_angle_between_its_closest_rows_and_those_of_the_crystal_below_deg": 0}, "the_conductor's_atoms_at_the_join_beyond_two_perfect_faces": 6}, "resistance": {"by_method": {"r²SCAN": {"specific_resistance_fOhm_m2": 16.6, "conductance_per_fOhm_m2": 0.05417, "perfect_crystal's_ballistic_conductance_per_fOhm_m2": 0.539, "percent_of_channels_reflected": 89.9, "change_in_the_resistance_on_every_other_k_point_percent": -0.9}, "PBEsol": {"specific_resistance_fOhm_m2": 13.6, "conductance_per_fOhm_m2": 0.06452, "perfect_crystal's_ballistic_conductance_per_fOhm_m2": 0.538, "percent_of_channels_reflected": 88.0, "change_in_the_resistance_on_every_other_k_point_percent": -0.3}, "LAK": {"specific_resistance_fOhm_m2": 18.8, "conductance_per_fOhm_m2": 0.04834, "perfect_crystal's_ballistic_conductance_per_fOhm_m2": 0.543, "percent_of_channels_reflected": 91.1, "change_in_the_resistance_on_every_other_k_point_percent": 0.3}}, "range_across_methods_as_percent_of_their_mean": 31.8, "what_it_adds_to_a_via_of_10_by_10_nm_in_r²SCAN_ohm": 166}, "adhesion": {"the weakest cut": {"work_of_separation_J_m2": {"r²SCAN": 0.56, "PBEsol": 0.48}, "F_atoms_on_each_half": {"lower": 2, "upper": 5}, "outer_layers_of_each_relaxed_half_ending_at_its_face": {"lower": "6 Si + 3 Ti / 1 F + 1 Si + 1 Ti / 1 F", "upper": "6 Si + 3 Ti / 4 F + 3 Si + 1 Ti (over 1.2 Å) / 1 F"}, "work_functions_of_the_parted_faces_in_r²SCAN_eV": {"lower half": 4.84, "upper half": 5.12}}}, "other_low_forms": [{"r²SCAN_energy_over_the_given_form_J_m2": 0.018, "r²SCAN_specific_resistance_fOhm_m2": 6.32}, {"r²SCAN_energy_over_the_given_form_J_m2": 0.019, "r²SCAN_specific_resistance_fOhm_m2": 5.11, "spin": "Unlike the given form's, its transmission has moments of up to 0.3 μB."}], "with_copper_for_comparison": {"Cu(111) | about 12 F atoms per nm² | Cu(111)": {"specific_resistance_fOhm_m2": {"r²SCAN": 7.28, "PBEsol": 5.75, "LAK": 8.0}, "work_of_separation_J_m2": {"r²SCAN": 0.87, "PBEsol": 0.69, "RPBE": 0.22}}}, "bonds_and_charges_in_r²SCAN": {"F": {"its_atoms": {"F": {"atoms": 7, "mean_bader_charge_e": -0.84}}, "their_neighbours": {"F-F": {"shortest_A": 2.4}, "F-Si": {"shortest_A": 1.62, "within_2.02_A": {"for_each_atom": 0.4, "mean_A": 1.64}}, "F-Ti": {"shortest_A": 1.99, "within_2.42_A": {"for_each_atom": 1.6, "mean_A": 2.11}}}, "the_leads'_atoms_within_its_range_of_heights": {"Si": {"atoms": 2, "mean_bader_charge_e": 0.85}}, "the_leads'_atoms_that_it_touches_beyond_that_range": {"Ti": {"atoms": 6, "mean_bader_charge_e": 1.48}}}, "the leads' deeper relaxed planes": {"lower TiSi2": {"Si": {"atoms": 12, "mean_bader_charge_e": -0.62}, "Ti": {"atoms": 6, "mean_bader_charge_e": 1.25}}, "upper TiSi2": {"Ti": {"atoms": 6, "mean_bader_charge_e": 1.25}, "Si": {"atoms": 12, "mean_bader_charge_e": -0.61}}}, "net_bader_charge_e_per_nm2": {"F": -10.0}}, "notes": ["From the bottom up, the repeat's layers of atoms around the F are 6 Si + 3 Ti / 2 F + 2 Si + 2 Ti / 5 F + 2 Si (over 1.7 Å) / 6 Si + 3 Ti / 6 Si + 3 Ti, with 2.1, 1.5, 2.5 and 2.1 Å between their mean heights. The plane there that the fewest bonds between the leads' atoms cross has 6% as many as in the lower crystal, counting a bond as fading from 2.62 to 2.93 Å.", "On parting, 2 Si + 1 Ti of the leads moved by over 1 Å (up to 3.2), and the work includes whatever that rebuilding gains.", "A small or negative work, as in RPBE, is unsure, since these methods have no long-range dispersion and only r²SCAN relaxed the gap.", "r²SCAN found moments of up to 0.5 μB in the lower half, counting the slab's far faces.", "RPBE found moments of up to 0.2 μB in the lower half, counting the slab's far faces."], "structure": {"about": "The relaxed slab. Its first 18 atoms and its next 18 are perfect crystal, which the lower and the upper lead continue.", "cell_A": [[8.2279, 0.0, 0.0], [-4.114, 7.1682, 0.0], [0.0, 0.0, 37.0]], "atoms_A": [["Si", 2.777, 4.779, 8.63], ["Si", -1.337, 2.389, 8.63], ["Si", 2.777, 0.0, 8.63], ["Si", 1.337, 2.389, 8.63], ["Si", 5.451, 0.0, 8.63], ["Si", 5.451, 4.779, 8.63], ["Ti", 0.0, 4.779, 8.63], ["Ti", 4.114, 2.389, 8.63], ["Ti", 0.0, 0.0, 8.63], ["Si", 3.394, 3.584, 6.5], ["Si", 7.508, 1.195, 6.5], ["Si", -0.72, 5.974, 6.5], ["Si", 0.72, 3.584, 6.5], ["Si", 4.834, 1.195, 6.5], ["Si", -3.394, 5.974, 6.5], ["Ti", 2.057, 5.974, 6.5], ["Ti", -2.057, 3.584, 6.5], ["Ti", 2.057, 1.195, 6.5], ["Ti", 3.112, 5.737, 27.593], ["Ti", 3.112, 0.958, 27.593], ["Ti", -1.002, 3.348, 27.593], ["Si", 0.335, 0.958, 27.593], ["Si", 4.449, 3.348, 27.593], ["Si", 0.335, 5.737, 27.593], ["Si", 5.889, 0.958, 27.593], ["Si", 1.775, 3.348, 27.593], ["Si", -2.339, 5.737, 27.593], ["Ti", -3.059, 6.932, 29.724], ["Ti", 5.169, 2.153, 29.724], ["Ti", 1.055, 4.542, 29.724], ["Si", -0.282, 2.153, 29.724], ["Si", 3.832, 4.542, 29.724], ["Si", -0.282, 6.932, 29.724], ["Si", 2.392, 6.932, 29.724], ["Si", 2.392, 2.153, 29.724], ["Si", -1.722, 4.542, 29.724], ["Si", -0.756, 5.911, 15.023], ["Si", 3.264, 3.607, 15.118], ["Si", -0.594, 1.12, 14.938], ["Si", -3.496, 6.09, 15.088], ["Si", 0.737, 3.774, 14.924], ["Si", 4.772, 1.162, 14.986], ["Ti", 2.127, 1.148, 15.144], ["Ti", 2.031, 6.004, 14.988], ["Ti", 6.082, 3.639, 15.198], ["Si", 2.771, 2.404, 12.951], ["Si", 6.879, 0.022, 12.871], ["Si", -1.379, 4.772, 12.946], ["Si", -2.75, 7.158, 12.931], ["Si", 1.343, 4.796, 12.837], ["Si", 5.48, 2.405, 12.953], ["Ti", 0.008, 2.408, 12.888], ["Ti", -0.014, 7.159, 12.889], ["Ti", 4.102, 4.783, 12.948], ["Si", 3.379, 1.212, 10.783], ["Si", 3.393, 5.968, 10.775], ["Si", -0.74, 3.596, 10.772], ["Si", 0.737, 1.185, 10.779], ["Si", 0.721, 5.983, 10.756], ["Si", 4.843, 3.585, 10.801], ["Ti", 2.061, 3.576, 10.766], ["Ti", 6.165, 1.21, 10.773], ["Ti", -2.057, 5.973, 10.775], ["Ti", 5.114, 2.159, 21.034], ["Ti", 1.082, 4.525, 21.18], ["Ti", -3.001, 6.916, 21.005], ["Si", 4.069, 4.545, 21.194], ["Si", -0.22, 7.072, 21.288], ["Si", -0.306, 2.113, 21.213], ["Si", 2.29, 2.023, 21.268], ["Si", -1.631, 4.293, 21.229], ["Si", 2.352, 7.127, 21.129], ["Ti", 3.093, 3.354, 23.273], ["Ti", -0.996, 5.718, 23.279], ["Ti", 7.235, 0.929, 23.379], ["Si", 4.447, 5.763, 23.28], ["Si", 4.464, 0.995, 23.339], ["Si", 0.33, 3.309, 23.314], ["Si", 1.803, 5.764, 23.283], ["Si", 1.745, 0.913, 23.333], ["Si", 5.875, 3.296, 23.331], ["Ti", 5.168, 4.543, 25.439], ["Ti", 1.069, 6.928, 25.449], ["Ti", 1.051, 2.143, 25.461], ["Si", 3.854, 6.913, 25.477], ["Si", 3.821, 2.172, 25.441], ["Si", -0.263, 4.535, 25.439], ["Si", 2.369, 4.546, 25.435], ["Si", -1.709, 6.913, 25.441], ["Si", 6.5, 2.155, 25.471], ["Si", 2.849, 5.569, 19.515], ["Ti", -2.12, 6.086, 17.174], ["F", -0.606, 2.827, 18.434], ["F", 4.527, 2.33, 19.121], ["F", 2.629, 0.952, 17.236], ["F", 1.652, 3.383, 17.834], ["F", -0.203, 5.199, 17.945], ["Si", 0.488, 3.948, 18.833], ["F", 5.598, 4.04, 17.261], ["Si", 6.274, 0.946, 16.808], ["Ti", 4.207, 2.365, 17.118], ["Si", 3.477, 6.229, 17.281], ["F", -2.337, 6.537, 19.172]]}, "run_times": ["r²SCAN relaxation of a bulk crystal, in our DFT code (6 atoms): 30 s on 16 vCPUs (AMD EPYC).", "r²SCAN relaxation of the bulk crystals on their common plane lattice, in our DFT code (6 atoms): 57 s on 16 vCPUs (AMD EPYC).", "search for the stack's forms with the learned potentials PET-MAD-XS and PET-MAD, 10 runs (97 to 103 atoms): 1,030 to 4,056 s each on 16 vCPUs (AMD EPYC).", "r²SCAN relaxation of the stack, in our DFT code, 13 runs (97 to 106 atoms): 133 to 1,062 s each on 16 vCPUs (AMD EPYC, AMD EPYC 9755, AMD EPYC 9R45, Intel Xeon, Intel Xeon 6975P-C, Intel Xeon Platinum 8488C).", "r²SCAN single point of a strained bulk crystal, in our DFT code (6 atoms): 55 s on 16 vCPUs (AMD EPYC).", "r²SCAN single point, in our DFT code, 6 runs (49 to 103 atoms): 412 to 2,509 s each on 16 vCPUs (AMD EPYC, Intel Xeon).", "search for the weakest cut with the learned potentials PET-MAD-XS and PET-MAD, 2 runs (103 atoms): 235 to 260 s each on 16 vCPUs (AMD EPYC).", "r²SCAN relaxation of one of the parted halves, in our DFT code, 13 runs (49 to 54 atoms): 67 to 233 s each on 16 vCPUs (AMD EPYC, Intel Xeon).", "PBEsol relaxation of a bulk crystal, in our DFT code (6 atoms): 27 s on 16 vCPUs (AMD EPYC).", "PBEsol single point, in our DFT code, 3 runs (49 to 103 atoms): 241 to 819 s each on 16 vCPUs (AMD EPYC, Intel Xeon).", "RPBE relaxation of a bulk crystal, in our DFT code (6 atoms): 35 s on 16 vCPUs (AMD EPYC).", "RPBE single point, in our DFT code, 3 runs (49 to 103 atoms): 301 to 740 s each on 16 vCPUs (Intel Xeon).", "r²SCAN transmission in our DFT code, 3 runs (202 atoms): 89 to 215 s each on one H100.", "PBEsol transmission in our DFT code (202 atoms): 80 s on one H100.", "LAK transmission in our DFT code (202 atoms): 89 s on one H100."]}